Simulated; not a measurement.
{"material": "amorphous TiO₂ on monolayer MoSe₂", "family": "amorphous insulators on monolayer channels", "design": {"channel": "MoSe2", "host": "Ti", "guest": null, "share": 0.5, "nitrogen": 0}, "what": "one periodic stack of amorphous TiO₂ and monolayer MoSe₂, with two interfaces", "formula": "Mo12Ti41H8O86Se24", "method": "A stack is periodic, with one perfect trigonal prismatic sheet of 12 formula units between the two faces of a film of the insulator. The film was melted and quenched alone by the learned potential PET-MAD, with every mass set to 25 u, and four hydrogens on each face, which extra anions balance (two H₂O in an oxide). Restraints kept it within 21 Å, the anions apart, and each hydrogen on an anion near its face. That potential, with D3's dispersion, laid the sheet on the film and set the stack's height. Then r²SCAN+rVV10 relaxed its atoms for up to about eight steps at Γ, and r²SCAN at one other k-point lined up the sheet and the film's middle by the potentials at their atoms. The insulator's edges are medians over 6 cells of the glass alone, which PET-MAD quenched and r²SCAN relaxed. They are from PBE0 with 1/ε∞ of exact exchange, in one snapshot of PET-MAD's zero-point and 300 K vibrations. The sheet is cut from the 2H crystal, as r²SCAN+rVV10 relaxes that. Its edges are the free sheet's in HSE06, each moved as spin–orbit coupling moves r²SCAN's. The code is our DFT code, but for the crystal, the spin–orbit shifts and the glass's ε∞, which are VASP's.", "check_against_measurements": {"summary": "This method failed its check, against 20 barriers for holes by photoemission on MoS₂ and WS₂ of one or more layers. A change of insulator was 1.31 eV off (root mean square), where 0.5 was allowed and predicting no change gives 1.28. The values were 1.0 eV off, and the worst, one each of TiO₂ and ZnO, 2.5 eV. Three changes of channel on silica were 0.95 eV off, against 0.57. Six conduction edges by internal photoemission were from 0.4 eV too low to 1.4 eV too high. These figures are from before hydrogen was tethered to the anions in the melt. The channel's gap, which the barrier for electrons subtracts, is unchecked, as are the density, the permittivity and the bonds.", "properties": {}}, "caveats": ["The barriers rest on the dipoles of the film's faces, which the potential and the assumed amount of hydrogen set, and the standard errors leave that out. The potential feels no long-range field, and nothing keeps a film unpolarised. So a stack's barriers are for the film's middle, between faces whose own can differ by 2 eV. An insulator that is grown on a sheet may meet it quite differently, and its screening of the sheet's gap isn't included.", "A stack has a gap if r²SCAN gives it over 0.3 eV at its one k-point. The others are averaged in, and the mean is unsound if they are the majority.", "By our own rule, a cell is partly crystallised if its cations' strongest Bragg peak is over half a perfect crystal's. Glassy ones have 0.15 to 0.4 of it, and some lie between.", "The hybrid's gaps of these glasses can miss those of real films by about 2 eV either way. Silica's is 9.9 eV against a measured 8.9 (Afanas'ev and Stesmans, 2000).", "The quick quench leaves defects in some films, such as molecules of water, or silicon with under four anions."], "this_stack": {"electron_barrier_ev": -0.525, "hole_barrier_ev": 3.386, "r2scan_gap_at_one_k_point_ev": 0.684}, "mean_of_all_stacks": {"electron_barrier_ev": -0.024, "hole_barrier_ev": 2.886, "percent_with_a_gap": 100.0}, "partly_crystallised": false, "strongest_bragg_peak_of_the_cations": 0.223, "closest_pair_across_without_hydrogen": {"atoms": "Se–O", "angstrom": 2.99}, "hydrogens_on_no_anion": 0, "quench_ps": 14.4, "structure_from_learned_potential": {"lattice_angstrom": [[11.46, 0.0, 0.0], [-5.73, 9.924, 0.0], [0.0, 0.0, 23.058]], "sites_fractional": [["Mo", 0.1582, 0.6434, 0.0733], ["Se", 0.8266, 0.3119, 0.0009], ["Se", 0.8268, 0.3115, 0.1446], ["Mo", 0.326, 0.9773, 0.0734], ["Se", 0.9926, 0.6449, 0.0011], ["Se", 0.9923, 0.6443, 0.1452], ["Mo", 0.1593, 0.1449, 0.0725], ["Se", 0.8268, 0.8122, 0.0015], ["Se", 0.8261, 0.8126, 0.1446], ["Mo", 0.3272, 0.4789, 0.0732], ["Se", 0.9937, 0.1453, 0.0002], ["Se", 0.9935, 0.1456, 0.1445], ["Mo", 0.4941, 0.8115, 0.0737], ["Se", 0.1605, 0.4783, 0.0012], ["Se", 0.1593, 0.4774, 0.1449], ["Mo", 0.4928, 0.3115, 0.0734], ["Se", 0.1591, 0.9766, 0.002], ["Se", 0.1595, 0.9785, 0.1449], ["Mo", 0.6598, 0.6453, 0.073], ["Se", 0.3272, 0.3124, 0.0014], ["Se", 0.3253, 0.3112, 0.1445], ["Mo", 0.828, 0.9797, 0.0724], ["Se", 0.4937, 0.6456, 0.0011], ["Se", 0.4935, 0.6455, 0.1453], ["Mo", 0.6602, 0.1455, 0.0727], ["Se", 0.3271, 0.8094, 0.0031], ["Se", 0.3248, 0.8103, 0.1444], ["Mo", 0.8266, 0.4783, 0.073], ["Se", 0.4921, 0.1442, 0.0012], ["Se", 0.4931, 0.1445, 0.145], ["Mo", 0.9924, 0.8108, 0.0733], ["Se", 0.6592, 0.4777, 0.0016], ["Se", 0.6598, 0.4787, 0.1447], ["Mo", 0.9933, 0.3113, 0.0727], ["Se", 0.6596, 0.9784, 0.001], ["Se", 0.6623, 0.9802, 0.1438], ["Ti", 0.0846, 0.0146, 0.6681], ["O", 0.7918, 0.3823, 0.3917], ["O", 0.2526, 0.6755, 0.5619], ["O", 0.6462, 0.5245, 0.339], ["O", 0.6228, 0.8555, 0.8637], ["Ti", 0.6294, 0.8615, 0.5624], ["O", 0.6732, 0.0459, 0.5516], ["O", 0.6799, 0.6268, 0.4396], ["Ti", 0.8962, 0.9392, 0.5313], ["O", 0.3136, 0.2165, 0.4869], ["Ti", 0.3195, 0.1734, 0.7531], ["Ti", 0.735, 0.5182, 0.401], ["Ti", 0.9831, 0.4766, 0.4256], ["O", 0.4455, 0.2584, 0.5955], ["Ti", 0.0494, 0.8008, 0.4536], ["Ti", 0.1024, 0.0135, 0.83], ["O", 0.5236, 0.8086, 0.7273], ["O", 0.3247, 0.9218, 0.3039], ["Ti", 0.5719, 0.9857, 0.7249], ["O", 0.5681, 0.6799, 0.5519], ["O", 0.9515, 0.2262, 0.8028], ["Ti", 0.3239, 0.3036, 0.6355], ["O", 0.4502, 0.3293, 0.2732], ["Ti", 0.6576, 0.6066, 0.5178], ["O", 0.1131, 0.4146, 0.6046], ["O", 0.3605, 0.3396, 0.7117], ["O", 0.3158, 0.1542, 0.365], ["O", 0.1785, 0.7396, 0.7641], ["O", 0.9496, 0.5491, 0.5756], ["O", 0.3992, 0.9893, 0.5788], ["O", 0.8947, 0.1458, 0.4328], ["Ti", 0.5419, 0.6333, 0.371], ["Ti", 0.4574, 0.6438, 0.6615], ["O", 0.4942, 0.8142, 0.6202], ["Ti", 0.9109, 0.0772, 0.7597], ["O", 0.129, 0.4715, 0.7799], ["O", 0.0267, 0.8429, 0.8582], ["O", 0.6623, 0.0807, 0.4458], ["O", 0.9009, 0.9428, 0.6973], ["Ti", 0.9838, 0.7459, 0.5835], ["Ti", 0.5919, 0.8735, 0.4276], ["O", 0.7385, 0.899, 0.4885], ["O", 0.0355, 0.0592, 0.3559], ["Ti", 0.3016, 0.6519, 0.4868], ["O", 0.1099, 0.7945, 0.5217], ["O", 0.4941, 0.2061, 0.7265], ["O", 0.1584, 0.6303, 0.4463], ["O", 0.2126, 0.6537, 0.2969], ["O", 0.0338, 0.9324, 0.595], ["O", 0.0984, 0.8891, 0.7098], ["O", 0.4617, 0.6798, 0.4331], ["O", 0.2562, 0.4776, 0.4933], ["O", 0.3797, 0.9341, 0.6856], ["Ti", 0.0336, 0.7118, 0.714], ["O", 0.1356, 0.1959, 0.6293], ["O", 0.7873, 0.9033, 0.5954], ["O", 0.9546, 0.2268, 0.6934], ["O", 0.3781, 0.4806, 0.6235], ["O", 0.7484, 0.6506, 0.8824], ["O", 0.7109, 0.7547, 0.7748], ["O", 0.9028, 0.3578, 0.485], ["Ti", 0.8286, 0.1702, 0.5027], ["O", 0.9161, 0.9642, 0.8195], ["O", 0.4499, 0.09, 0.4546], ["Ti", 0.6341, 0.2211, 0.415], ["O", 0.1247, 0.1155, 0.7553], ["O", 0.6279, 0.4725, 0.751], ["O", 0.3034, 0.8894, 0.8893], ["O", 0.8895, 0.6922, 0.7622], ["Ti", 0.6699, 0.351, 0.7207], ["O", 0.4019, 0.5698, 0.7403], ["O", 0.9121, 0.1796, 0.3027], ["Ti", 0.9941, 0.2434, 0.6135], ["O", 0.5026, 0.8736, 0.2501], ["O", 0.2648, 0.0164, 0.7997], ["Ti", 0.519, 0.0327, 0.514], ["O", 0.5747, 0.3506, 0.4286], ["Ti", 0.9611, 0.3485, 0.7508], ["O", 0.41, 0.4317, 0.3876], ["Ti", 0.2597, 0.6246, 0.7544], ["O", 0.3829, 0.2971, 0.8142], ["O", 0.6287, 0.2356, 0.5252], ["O", 0.6662, 0.8222, 0.3737], ["O", 0.6136, 0.1216, 0.6661], ["O", 0.8511, 0.7396, 0.5327], ["O", 0.471, 0.8499, 0.5003], ["O", 0.8533, 0.2684, 0.5852], ["O", 0.2814, 0.1088, 0.6701], ["O", 0.8007, 0.3461, 0.7619], ["O", 0.4478, 0.6546, 0.3162], ["O", 0.1594, 0.25, 0.4206], ["Ti", 0.7885, 0.7521, 0.7027], ["O", 0.7388, 0.0309, 0.7519], ["Ti", 0.3164, 0.3752, 0.4594], ["Ti", 0.8528, 0.7671, 0.828], ["O", 0.6926, 0.4696, 0.5362], ["O", 0.0114, 0.5252, 0.6919], ["Ti", 0.4694, 0.4582, 0.777], ["O", 0.171, 0.1338, 0.8881], ["O", 0.4545, 0.8895, 0.3817], ["O", 0.3622, 0.7279, 0.8168], ["O", 0.9537, 0.1306, 0.5419], ["O", 0.9269, 0.6288, 0.4199], ["O", 0.135, 0.7516, 0.6342], ["O", 0.4964, 0.995, 0.7934], ["Ti", 0.4646, 0.3163, 0.3505], ["O", 0.0156, 0.9466, 0.4655], ["Ti", 0.3221, 0.884, 0.8126], ["Ti", 0.0008, 0.2128, 0.3725], ["Ti", 0.5385, 0.739, 0.8049], ["O", 0.505, 0.5779, 0.8377], ["O", 0.1885, 0.9178, 0.4068], ["Ti", 0.78, 0.3839, 0.5738], ["Ti", 0.0949, 0.5604, 0.6205], ["O", 0.6291, 0.6726, 0.6666], ["O", 0.2785, 0.651, 0.6709], ["Ti", 0.33, 0.818, 0.6196], ["Ti", 0.49, 0.2936, 0.5151], ["Ti", 0.4521, 0.1045, 0.6492], ["O", 0.0413, 0.3969, 0.3778], ["Ti", 0.1467, 0.0791, 0.4098], ["O", 0.8859, 0.6919, 0.6548], ["O", 0.4773, 0.4484, 0.507], ["Ti", 0.3657, 0.0028, 0.3697], ["O", 0.7191, 0.389, 0.6449], ["Ti", 0.3866, 0.7851, 0.3097], ["O", 0.5421, 0.1755, 0.3487], ["H", 0.1839, 0.5614, 0.3068], ["H", 0.8884, 0.0964, 0.2832], ["H", 0.5156, 0.4073, 0.2521], ["H", 0.5034, 0.9562, 0.2412], ["H", 0.2353, 0.9048, 0.9063], ["H", 0.651, 0.6101, 0.8753], ["H", 0.2489, 0.2181, 0.8758], ["H", 0.6571, 0.9505, 0.8584]]}, "structure_after_r2scan": {"lattice_angstrom": [[11.46, 0.0, 0.0], [-5.73, 9.924, 0.0], [0.0, 0.0, 23.058]], "sites_fractional": [["Mo", 0.1931, 0.6494, 0.0756], ["Se", 0.86, 0.3167, 0.004], ["Se", 0.8602, 0.3163, 0.1483], ["Mo", 0.3602, 0.9823, 0.0761], ["Se", 0.0262, 0.6494, 0.0038], ["Se", 0.0273, 0.6497, 0.1482], ["Mo", 0.1925, 0.1493, 0.0756], ["Se", 0.8606, 0.8166, 0.0041], ["Se", 0.8604, 0.8165, 0.148], ["Mo", 0.3608, 0.4841, 0.0754], ["Se", 0.0263, 0.1503, 0.0037], ["Se", 0.0271, 0.1499, 0.1482], ["Mo", 0.5275, 0.816, 0.0761], ["Se", 0.1932, 0.4828, 0.0034], ["Se", 0.1938, 0.4832, 0.1476], ["Mo", 0.5263, 0.3154, 0.0764], ["Se", 0.1936, 0.9825, 0.0043], ["Se", 0.1937, 0.9832, 0.1482], ["Mo", 0.693, 0.6496, 0.0761], ["Se", 0.3605, 0.3163, 0.0037], ["Se", 0.3583, 0.3163, 0.147], ["Mo", 0.8615, 0.9838, 0.0758], ["Se", 0.5278, 0.6504, 0.0034], ["Se", 0.5267, 0.6498, 0.1485], ["Mo", 0.6937, 0.1501, 0.076], ["Se", 0.3618, 0.8159, 0.0042], ["Se", 0.3592, 0.8149, 0.1475], ["Mo", 0.8599, 0.4829, 0.0763], ["Se", 0.5264, 0.1491, 0.0039], ["Se", 0.5265, 0.1483, 0.1487], ["Mo", 0.027, 0.816, 0.0762], ["Se", 0.6927, 0.4821, 0.0044], ["Se", 0.6926, 0.4828, 0.1484], ["Mo", 0.0266, 0.3162, 0.076], ["Se", 0.6941, 0.9837, 0.004], ["Se", 0.6957, 0.9835, 0.1471], ["Ti", 0.0754, 0.0114, 0.667], ["O", 0.7887, 0.3909, 0.3844], ["O", 0.241, 0.673, 0.5603], ["O", 0.6428, 0.5361, 0.3377], ["O", 0.6094, 0.8515, 0.8642], ["Ti", 0.6185, 0.858, 0.5616], ["O", 0.664, 0.044, 0.5512], ["O", 0.6728, 0.6278, 0.4393], ["Ti", 0.8879, 0.9374, 0.5318], ["O", 0.3052, 0.215, 0.4827], ["Ti", 0.3086, 0.1697, 0.7533], ["Ti", 0.7322, 0.5264, 0.3982], ["Ti", 0.9725, 0.4732, 0.4226], ["O", 0.4321, 0.2567, 0.5935], ["Ti", 0.0425, 0.8046, 0.4523], ["Ti", 0.0944, 0.0098, 0.8307], ["O", 0.5093, 0.8046, 0.7271], ["O", 0.3267, 0.9314, 0.3023], ["Ti", 0.5581, 0.982, 0.7267], ["O", 0.5563, 0.677, 0.5504], ["O", 0.9398, 0.2207, 0.8034], ["Ti", 0.3133, 0.3018, 0.6349], ["O", 0.4632, 0.3328, 0.2735], ["Ti", 0.6464, 0.6034, 0.5169], ["O", 0.1051, 0.4123, 0.6048], ["O", 0.3508, 0.337, 0.7111], ["O", 0.3102, 0.155, 0.3636], ["O", 0.1679, 0.7371, 0.7632], ["O", 0.9401, 0.5473, 0.575], ["O", 0.39, 0.9861, 0.578], ["O", 0.8926, 0.1393, 0.4376], ["Ti", 0.5368, 0.6367, 0.3676], ["Ti", 0.4455, 0.6411, 0.6614], ["O", 0.4824, 0.8102, 0.6191], ["Ti", 0.8979, 0.0707, 0.7604], ["O", 0.1167, 0.4673, 0.7799], ["O", 0.016, 0.8359, 0.8569], ["O", 0.6572, 0.0837, 0.4456], ["O", 0.8922, 0.9412, 0.6967], ["Ti", 0.9726, 0.7399, 0.5821], ["Ti", 0.5844, 0.8724, 0.4271], ["O", 0.7295, 0.8978, 0.4886], ["O", 0.0259, 0.0598, 0.3541], ["Ti", 0.2926, 0.6509, 0.485], ["O", 0.0999, 0.793, 0.5205], ["O", 0.4849, 0.2036, 0.7256], ["O", 0.149, 0.6265, 0.4445], ["O", 0.2385, 0.6784, 0.2732], ["O", 0.0235, 0.9304, 0.5939], ["O", 0.0901, 0.8866, 0.7086], ["O", 0.4558, 0.6814, 0.4319], ["O", 0.249, 0.4772, 0.4911], ["O", 0.3675, 0.9308, 0.6845], ["Ti", 0.0208, 0.7077, 0.7129], ["O", 0.125, 0.1939, 0.6305], ["O", 0.7754, 0.8979, 0.5951], ["O", 0.9415, 0.2247, 0.6939], ["O", 0.3679, 0.4788, 0.6228], ["O", 0.7351, 0.6481, 0.8816], ["O", 0.7008, 0.7543, 0.7744], ["O", 0.8776, 0.3515, 0.4808], ["Ti", 0.8195, 0.1688, 0.5036], ["O", 0.9068, 0.9608, 0.8196], ["O", 0.4486, 0.0986, 0.4542], ["Ti", 0.6393, 0.2286, 0.4123], ["O", 0.1157, 0.1116, 0.7555], ["O", 0.6187, 0.4739, 0.7501], ["O", 0.2622, 0.8589, 0.8889], ["O", 0.8791, 0.6913, 0.761], ["Ti", 0.6592, 0.3502, 0.7217], ["O", 0.3884, 0.5655, 0.739], ["O", 0.8531, 0.1579, 0.3166], ["Ti", 0.9843, 0.2413, 0.6147], ["O", 0.5461, 0.9173, 0.2597], ["O", 0.2552, 0.0136, 0.7995], ["Ti", 0.5112, 0.0337, 0.5129], ["O", 0.5756, 0.3553, 0.4266], ["Ti", 0.9482, 0.343, 0.7526], ["O", 0.4056, 0.433, 0.3855], ["Ti", 0.2474, 0.6199, 0.7535], ["O", 0.3743, 0.2941, 0.8138], ["O", 0.6151, 0.2319, 0.5291], ["O", 0.663, 0.8252, 0.3742], ["O", 0.6025, 0.1156, 0.6664], ["O", 0.8412, 0.738, 0.5321], ["O", 0.4624, 0.85, 0.4996], ["O", 0.8469, 0.2698, 0.5833], ["O", 0.2727, 0.1081, 0.6696], ["O", 0.7883, 0.3423, 0.763], ["O", 0.4475, 0.6651, 0.3143], ["O", 0.1512, 0.2501, 0.4182], ["Ti", 0.7775, 0.7501, 0.7027], ["O", 0.7264, 0.0248, 0.7524], ["Ti", 0.3095, 0.3761, 0.456], ["Ti", 0.842, 0.7647, 0.8285], ["O", 0.6839, 0.4681, 0.5362], ["O", 0.0012, 0.5254, 0.6914], ["Ti", 0.4578, 0.4543, 0.7766], ["O", 0.1595, 0.1276, 0.8887], ["O", 0.4466, 0.891, 0.3813], ["O", 0.3495, 0.7219, 0.8156], ["O", 0.9431, 0.1267, 0.5448], ["O", 0.9216, 0.6336, 0.4184], ["O", 0.1242, 0.7486, 0.6329], ["O", 0.4805, 0.9876, 0.7948], ["Ti", 0.4628, 0.3163, 0.3501], ["O", 0.0091, 0.9492, 0.4645], ["Ti", 0.3039, 0.8731, 0.8139], ["Ti", 0.98, 0.2003, 0.3722], ["Ti", 0.528, 0.7371, 0.8053], ["O", 0.4913, 0.5746, 0.8364], ["O", 0.1835, 0.9198, 0.4058], ["Ti", 0.7671, 0.3812, 0.5741], ["Ti", 0.0853, 0.5575, 0.6199], ["O", 0.6182, 0.6715, 0.6663], ["O", 0.2668, 0.6483, 0.6699], ["Ti", 0.3189, 0.8154, 0.6177], ["Ti", 0.4793, 0.2894, 0.5136], ["Ti", 0.4416, 0.1001, 0.6491], ["O", 0.0287, 0.3879, 0.3787], ["Ti", 0.1411, 0.0825, 0.4079], ["O", 0.8764, 0.6903, 0.6538], ["O", 0.4682, 0.4455, 0.5048], ["Ti", 0.361, 0.005, 0.3697], ["O", 0.7087, 0.3855, 0.6456], ["Ti", 0.4, 0.8083, 0.3031], ["O", 0.5406, 0.1777, 0.3485], ["H", 0.2285, 0.5927, 0.2621], ["H", 0.7962, 0.083, 0.2913], ["H", 0.5357, 0.4021, 0.2507], ["H", 0.5648, 0.0079, 0.2505], ["H", 0.1689, 0.8329, 0.8974], ["H", 0.6369, 0.608, 0.8777], ["H", 0.242, 0.2131, 0.8825], ["H", 0.6365, 0.9456, 0.867]]}, "definitions": "The barrier for holes is the channel's valence edge less the insulator's, and that for electrons is the insulator's conduction edge less the channel's. By our own rule, the glass's valence edge passes over one filled level for every 20 anions, which in oxides usually puts it 0.2 to 0.7 eV under the highest, and with nitrogen can put it further. Its conduction edge passes over up to as many empty levels that are spread over fewer than ten atoms.", "run_times": ["r²SCAN and HSE06 on the channel in our DFT code, 2 runs (3 to 12 atoms): 10 to 58 s each on 16 vCPUs (AMD EPYC).", "melt, quench and vibrations of the glass with PET-MAD, 6 runs (105 atoms): 1,273 to 3,228 s each on 4 vCPUs (AMD EPYC, Intel Xeon).", "r²SCAN relaxation of the glass in our DFT code, 6 runs (105 atoms): 143 to 1,404 s each on 16 vCPUs (AMD EPYC, Intel Xeon).", "levels of the glass in our DFT code, once with HSE06 and twice with dielectric-dependent PBE0, 6 runs (105 atoms): 282 to 732 s each on 16 vCPUs (AMD EPYC).", "melt and quench of the film with PET-MAD, 16 runs (135 atoms): 877 to 2,241 s each on 4 vCPUs (AMD EPYC, Intel Xeon).", "relaxation of the sheet on the film with PET-MAD and D3, 16 runs (171 atoms): 319 to 635 s each on 4 vCPUs (AMD EPYC, Intel Xeon).", "r²SCAN+rVV10 relaxation of the stack in our DFT code, 16 runs (171 atoms): 70 to 280 s each on 16 vCPUs (AMD EPYC, Intel Xeon)."]}